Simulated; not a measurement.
{"formula": "Zn(N3)2", "space_group": "P2_1/c", "property": "surface energy and band edges", "of": {"face": "(0 0 1)", "termination": "N, with N at 0.70 Å, N (out of 3 N) at 0.96 Å, N at 1.33 Å, 2 N (out of 3 N) at 1.99 Å, Zn at 2.45 Å and N at 3.39 Å beneath it as cut"}, "method": {"name": "r²SCAN+rVV10 on a slab, with HSE06 for the band edges that are marked so", "program": "dft", "known_error": "In our tests on ten faces, ionisation energies were on average 0.4 eV off in HSE06 and 0.8 in r²SCAN, and up to 1.1 and 1.7 too low (MgO), and seven faces' affinities 0.3 and 0.4 eV off on average, and up to 0.9 and 1.2; the surface energy is untested."}, "notes": ["Layers, chains or molecules can stay where the learned potential left them, with forces under the limit, so the outer atoms' moves are unsure.", "The cut isn't flat, but goes round some atoms.", "The cut breaks no bond between nearest neighbours.", "The slab is bare and stoichiometric. A learned potential (PET-OMat) chose its cut and starting positions, from which r²SCAN+rVV10 relaxed it, with its middle held. A reconstruction may have been missed.", "The remaining notes are on the crystal's structure and ground state.", "r²SCAN makes azides too stable beside N₂. So an azide can seem stable though the real one would release energy by giving off N₂.", "The gap in r²SCAN+rVV10 is typically 20 to 30% too narrow, by our tests."], "caution": "Some of these results are doubtful; see the notes after them.", "structure": {"cell": {"a": 3.433, "b": 16.053, "c": 7.275, "beta": 111.31}, "sites": [["Zn", "4e", 0.0558, 0.0847, 0.1026], ["N", "4e", 0.1604, 0.5378, 0.6741], ["N", "4e", 0.1965, 0.74, 0.6392], ["N", "4e", 0.2962, 0.7016, 0.2324], ["N", "4e", 0.3633, 0.0961, 0.5355], ["N", "4e", 0.3938, 0.6386, 0.3318], ["N", "4e", 0.4065, 0.5677, 0.8233]], "relaxed_in": "r²SCAN+rVV10", "starting_structure": "a calculated one from the Materials Project", "slab": {"atoms": 84, "thickness_A": 20.3, "surface_cell": {"a": 3.43, "b": 16.05, "gamma": 90.0}}}, "values": {"surface_energy_J_per_m2": 0.25, "ionisation_energy_eV": 7.36, "electron_affinity_eV": 3.51, "ionisation_energy_hse06_eV": 7.89, "electron_affinity_hse06_eV": 2.98, "gap_at_face_eV": 3.85, "tensile_surface_stress_averaged_over_directions_N_per_m": 0.2, "outer_atoms_move_out_from_slab_middle_A": {"N": -0.01}}, "ground_state": {"method": "r²SCAN+rVV10", "program": "dft", "energy_above_hull_meV_per_atom": 405, "magnetic_order": "none"}, "notes_on_the_results": {"notes": ["Relaxing moves N atoms by up to 1.3 Å, so the values are of a face that has rearranged, and may no longer end as it was cut."]}, "run_times": {"this_property": ["The learned potential PET-OMat, first guess at the structure, which DFT may not use (28 atoms): 9 s on 4 vCPUs (AMD EPYC).", "The learned potential PET-OMat, screening and relaxations of candidate slabs, 4 runs: from 4.8 min (at most 128 atoms, 1 face) to 17 min (at most 128 atoms, 13 faces) on 16 vCPUs, summing to 33 min.", "r²SCAN+rVV10 relaxation in a fixed cell, 5 runs (cell with vacuum): from 13 s (28 atoms, 15 k-points, 6 steps) to 49 s (84 atoms, 5 k-points, 7 steps) on 16 vCPUs, summing to 2.8 min.", "r²SCAN+rVV10 relaxation in a fixed cell (56 atoms, 5 k-points, cell with vacuum, 8 steps): 4 s on one H100 GPU.", "r²SCAN+rVV10 single point, 7 runs: from 12 s (28 atoms, 48 k-points) to 78 s (56 atoms, 12 k-points, cell with vacuum) on 4 vCPUs, summing to 4.8 min.", "r²SCAN+rVV10 single point, 5 runs (cell with vacuum): from 10 s (56 atoms, 4 k-points) to 46 s (84 atoms, 12 k-points) on 16 vCPUs, summing to 2.3 min.", "r²SCAN+rVV10 single point with band energies, 3 runs (cell with vacuum): from 48 s (56 atoms, 18 k-points, bands at 38 k-points) to 85 s (84 atoms, 12 k-points, bands at 23 k-points) on 16 vCPUs (AMD EPYC), summing to 3.3 min.", "r²SCAN+rVV10 single point with band energies, 2 runs (28 atoms, bands at 1 k-point): 11 s (18 k-points) and 14 s (24 k-points) on 4 vCPUs (AMD EPYC).", "HSE06 single point with band energies (28 atoms, 18 k-points, bands at 5 k-points): 23 s on 16 vCPUs (AMD EPYC).", "HSE06 single point, 3 runs (cell with vacuum): from 3.7 min (28 atoms, 8 k-points) to 12 min (56 atoms, 4 k-points) on 16 vCPUs (AMD EPYC), summing to 25 min.", "Together these used 18 vCPU-hours and 4 s of an H100.", "These runs were for 3 cuts of its faces together."]}}